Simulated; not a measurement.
{"formula": "Sc3Co8Al", "space_group": "R3m", "property": "magnetic ground state among collinear orders", "method": {"name": "r²SCAN", "program": "dft", "known_error": "On metals of V to Ni other than oxides and halides in our tests, it told rightly whether a magnet has a net moment or is an antiferromagnet in 82 of 96, made strong magnets' net moments 14% too large on average, and gave moments to 13 of 22 that have no magnetic order. Its competing phases and elements may have used any of our builds. Put on one zero, their energies agreed within 0.13 meV per atom in nine of ten, but about one magnetic run in fifty ended in another state."}, "notes": ["The moments are spins alone, and a site's is that within a sphere whose radius is about 0.4 of its atom's shortest bond.", "A label such as Sc1 counts that element's sites, in the structure's order.", "Moments that are too large can reverse the polarisation's sign, as they do in iron.", "r²SCAN puts the magnetic metals Cr, Fe and Co too low in energy beside many of their compounds, so one that has been made can seem unstable, most of all where that element is among its competing phases.", "In our tests r²SCAN made most magnetic metals' net moments too large, a few by over half. A weak moment can be several times too large, and even a large one may not be real."], "caution": "Some of these results are doubtful; see the notes after them.", "values": {"magnetic_order": "ferromagnetic", "kind_of_order_is_decided_in_this_method": true, "net_moment_μB_per_formula_unit": 10.54, "magnetisation_T": 0.77, "site_moments_μB": {"Sc1": -0.34, "Sc2": -0.41, "Sc3": -0.34, "Co1": 1.73, "Co2": 1.62, "Co3": 1.65, "Co4": 1.68, "Al": -0.04}, "spin_polarisation_at_fermi_level_percent": -53, "list_of_orders": [{"order": "parallel spins", "energy_meV_per_magnetic_atom": 0}, {"order": "spins opposed in all of the Co1–Co3 pairs at 2.38 Å, none of the Co1–Co4 pairs at 2.41 Å, none of the Co2–Co3 pairs at 2.43 Å and none of the Co2–Co4 pairs at 2.45 Å", "energy_meV_per_magnetic_atom": 31}, {"order": "spins opposed in none of the Co1–Co3 pairs at 2.38 Å, none of the Co1–Co4 pairs at 2.41 Å, none of the Co2–Co3 pairs at 2.43 Å and all of the Co2–Co4 pairs at 2.45 Å", "energy_meV_per_magnetic_atom": 41}]}, "structure": {"cell": {"a": 4.841, "c": 23.681}, "sites": [["Sc", "3a", 0, 0, 0], ["Sc", "3a", 0, 0, 0.1276], ["Sc", "3a", 0, 0, 0.5061], ["Co", "3a", 0, 0, 0.3138], ["Co", "3a", 0, 0, 0.815], ["Co", "9b", 0.1642, 0.8358, 0.8996], ["Co", "9b", 0.1677, 0.8323, 0.3966], ["Al", "3a", 0, 0, 0.6284]], "relaxed_in": "r²SCAN", "starting_structure": "a calculated one from the Alexandria database"}, "ground_state": {"method": "r²SCAN", "program": "dft", "energy_above_hull_meV_per_atom": 24}, "notes_on_the_results": {"notes": ["By their coarse meshes of k-points, the list's energies can be several meV off.", "The polarisation is averaged over about 0.1 eV, and is negative since it favours the minority spin.", "The opposed moments on Sc are too small to count in the order's name, and over 0.5 μB they would make it ferrimagnetic.", "This is the lowest state found from 20 collinear starts. The list's distances and energies, per Co, are from rougher runs with fewer k-points, on the structure relaxed from parallel spins. With the two compared states relaxed and with the full k-points, the best other state of short period (spins opposed in all of the Co1–Co3 pairs at 2.38 Å, none of Co1–Co4 at 2.41 Å, all of Co2–Co3 at 2.43 Å and none of Co2–Co4 at 2.45 Å) lies 60 meV per Co higher. An order that turns over less often, as with two layers up and two down, or unevenly, as with one spin in four, lies closer to parallel spins, at +23 meV per Co with the full k-points, but isn't counted as the best other state. At least one more order whose period is longer than the shortest in its direction lies closer too, and isn't counted either. The list leaves out further states, from +41 up."]}}